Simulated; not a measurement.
{"material": "amorphous Zr₀.₉Al₀.₁O₁.₉₅ on 3C-SiC", "family": "amorphous insulators on silicon, germanium and other cubic channels", "design": {"channel": "3C-SiC", "host": "Zr", "guest": "Al", "share": 0.1, "nitrogen": 0}, "what": "one periodic stack of amorphous Zr₀.₉Al₀.₁O₁.₉₅ and 3C-SiC(001), with two interfaces", "formula": "Al2Zr22C60O67Si70", "method": "A stack is periodic, with two abrupt interfaces on 3C-SiC(001), and has no native oxide, interlayer, hydrogen or fixed charge. Both of the channel's faces end in Si. The insulator has just enough extra anions to take the electrons of the faces' cut bonds. The insulator was melted and quenched between the faces by the learned potential PET-MAD, with every mass set to 25 u, under restraints that keep the channel whole, its back bonds free of anions, the anions apart and the film unpolarised. Then r²SCAN relaxed it for up to about eight steps at one k-point, with the channel's inner planes held, and lined up the two sides by the potentials at their atoms. The insulator's edges are medians over 6 cells of the glass alone, which PET-MAD quenched and r²SCAN relaxed. They are from PBE0 with 1/ε∞ of exact exchange, in one snapshot of PET-MAD's zero-point and 300 K vibrations. The channel's edges are HSE06's at r²SCAN's lattice, with the valence edge raised as spin–orbit coupling raises r²SCAN's. The code is our DFT code, but for the channel's lattice and spin–orbit shift and the glass's ε∞, which are VASP's.", "check_against_measurements": {"summary": "This method failed its check, against internal photoemission from one group on 12 channels and photoemission from seven groups on silicon. Between channels, a change in the insulator's conduction edge over the channel's valence edge was 0.68 eV off (root mean square), where 0.5 was allowed and predicting no change gives 0.70. A change of insulator was 0.69 eV off for electrons, against 0.64, and 0.87 for holes, against 0.92. Without silica, both were about twice as far off as predicting no change. Against internal photoemission, the conduction edges of insulators other than silica lay 0.5 eV too low on silicon, on average, and 0.5 eV too high on germanium. Barriers for holes were 0.7 eV too high on average, and Al₂O₃'s and HfO₂'s on silicon 0.9 to 2.3 eV too high. Nine of the alloy channels weren't compared, SiGe among them. The channel's gap, which the barrier for electrons subtracts, is unchecked, as are the density, the permittivity and the bonds.", "properties": {}}, "caveats": ["The potential feels no long-range field, and it sets where the ions near the interface end up, and so the interface's dipole. Melting eight pairs again in r²SCAN moved their mean barriers by up to 0.7 eV, and the standard errors leave that out.", "A stack has a gap if r²SCAN gives it over 0.3 eV at its one k-point. The others are averaged in, and the mean is unsound if they are the majority.", "By our own rule, a cell is partly crystallised if its cations' strongest Bragg peak is over half a perfect crystal's. Glassy ones have 0.15 to 0.4 of it, and some lie between.", "The hybrid's gaps of these glasses can miss those of real films by about 2 eV either way. Silica's is 9.9 eV against a measured 8.9 (Afanas'ev and Stesmans, 2000)."], "this_stack": {"electron_barrier_ev": 2.524, "hole_barrier_ev": 0.9, "r2scan_gap_at_one_k_point_ev": 2.558}, "mean_of_all_stacks": {"electron_barrier_ev": 2.302, "hole_barrier_ev": 1.122, "percent_with_a_gap": 100.0}, "partly_crystallised": false, "strongest_bragg_peak_of_the_cations": 0.435, "mean_atom_of_the_channel_faces": {"bonds_to_insulator_anions": 2.0, "bonds_to_insulator_cations": 0.0, "bonds_along_the_face": 0.0, "share_with_under_four_bonds": 0.0}, "largest_force_left_ev_angstrom": 0.096, "quench_ps": 13.8, "structure_from_learned_potential": {"lattice_angstrom": [[8.708, 4.354, 0.0], [-4.354, 8.708, 0.0], [0.0, 0.0, 27.866]], "sites_fractional": [["Si", 0.0001, 0.0043, 0.4697], ["Si", 0.2952, 0.0997, 0.4674], ["Si", 0.2193, 0.408, 0.4745], ["Si", 0.5008, 0.5021, 0.4612], ["Si", 0.4186, 0.8073, 0.4642], ["Si", 0.7078, 0.9039, 0.4674], ["Si", 0.5812, 0.1952, 0.4665], ["Si", 0.8608, 0.3015, 0.4745], ["Si", 0.7725, 0.6052, 0.4748], ["Si", 0.134, 0.7118, 0.4728], ["C", 0.2469, 0.2554, 0.4321], ["C", 0.3543, 0.9543, 0.4283], ["C", 0.4549, 0.6546, 0.426], ["C", 0.5444, 0.3472, 0.4271], ["C", 0.6464, 0.0486, 0.4293], ["C", 0.7505, 0.7507, 0.4306], ["C", 0.8409, 0.4565, 0.4338], ["C", 0.9442, 0.158, 0.4338], ["C", 0.0542, 0.8503, 0.4324], ["C", 0.1539, 0.5519, 0.4339], ["Si", 0.0955, 0.2046, 0.3928], ["Si", 0.201, 0.9006, 0.3907], ["Si", 0.2995, 0.6007, 0.3902], ["Si", 0.3949, 0.2994, 0.3897], ["Si", 0.5009, 0.0007, 0.3891], ["Si", 0.6047, 0.7018, 0.3888], ["Si", 0.6989, 0.401, 0.3904], ["Si", 0.7995, 0.1015, 0.3914], ["Si", 0.9038, 0.7983, 0.3921], ["Si", 0.9982, 0.5014, 0.3942], ["C", 0.15, 0.05, 0.3516], ["C", 0.45, 0.15, 0.3516], ["C", 0.35, 0.45, 0.3516], ["C", 0.65, 0.55, 0.3516], ["C", 0.55, 0.85, 0.3516], ["C", 0.85, 0.95, 0.3516], ["C", 0.75, 0.25, 0.3516], ["C", 0.05, 0.35, 0.3516], ["C", 0.95, 0.65, 0.3516], ["C", 0.25, 0.75, 0.3516], ["Si", 0.0, 0.0, 0.3125], ["Si", 0.3, 0.1, 0.3125], ["Si", 0.2, 0.4, 0.3125], ["Si", 0.5, 0.5, 0.3125], ["Si", 0.4, 0.8, 0.3125], ["Si", 0.7, 0.9, 0.3125], ["Si", 0.6, 0.2, 0.3125], ["Si", 0.9, 0.3, 0.3125], ["Si", 0.8, 0.6, 0.3125], ["Si", 0.1, 0.7, 0.3125], ["C", 0.25, 0.25, 0.2734], ["C", 0.35, 0.95, 0.2734], ["C", 0.45, 0.65, 0.2734], ["C", 0.55, 0.35, 0.2734], ["C", 0.65, 0.05, 0.2734], ["C", 0.75, 0.75, 0.2734], ["C", 0.85, 0.45, 0.2734], ["C", 0.95, 0.15, 0.2734], ["C", 0.05, 0.85, 0.2734], ["C", 0.15, 0.55, 0.2734], ["Si", 0.1, 0.2, 0.2344], ["Si", 0.2, 0.9, 0.2344], ["Si", 0.3, 0.6, 0.2344], ["Si", 0.4, 0.3, 0.2344], ["Si", 0.5, 1.0, 0.2344], ["Si", 0.6, 0.7, 0.2344], ["Si", 0.7, 0.4, 0.2344], ["Si", 0.8, 0.1, 0.2344], ["Si", 0.9, 0.8, 0.2344], ["Si", 1.0, 0.5, 0.2344], ["C", 0.15, 0.05, 0.1953], ["C", 0.45, 0.15, 0.1953], ["C", 0.35, 0.45, 0.1953], ["C", 0.65, 0.55, 0.1953], ["C", 0.55, 0.85, 0.1953], ["C", 0.85, 0.95, 0.1953], ["C", 0.75, 0.25, 0.1953], ["C", 0.05, 0.35, 0.1953], ["C", 0.95, 0.65, 0.1953], ["C", 0.25, 0.75, 0.1953], ["Si", 0.0, 0.0, 0.1563], ["Si", 0.3, 0.1, 0.1563], ["Si", 0.2, 0.4, 0.1563], ["Si", 0.5, 0.5, 0.1563], ["Si", 0.4, 0.8, 0.1563], ["Si", 0.7, 0.9, 0.1563], ["Si", 0.6, 0.2, 0.1563], ["Si", 0.9, 0.3, 0.1563], ["Si", 0.8, 0.6, 0.1563], ["Si", 0.1, 0.7, 0.1563], ["C", 0.25, 0.25, 0.1172], ["C", 0.35, 0.95, 0.1172], ["C", 0.45, 0.65, 0.1172], ["C", 0.55, 0.35, 0.1172], ["C", 0.65, 0.05, 0.1172], ["C", 0.75, 0.75, 0.1172], ["C", 0.85, 0.45, 0.1172], ["C", 0.95, 0.15, 0.1172], ["C", 0.05, 0.85, 0.1172], ["C", 0.15, 0.55, 0.1172], ["Si", 0.0983, 0.2027, 0.0792], ["Si", 0.1998, 0.902, 0.0783], ["Si", 0.3033, 0.6025, 0.0769], ["Si", 0.4006, 0.3003, 0.0799], ["Si", 0.4986, 0.996, 0.0784], ["Si", 0.5951, 0.6957, 0.0757], ["Si", 0.7002, 0.3975, 0.0783], ["Si", 0.8014, 0.097, 0.0791], ["Si", 0.9, 0.7987, 0.0784], ["Si", 0.9995, 0.5011, 0.0786], ["C", 0.1472, 0.0545, 0.0402], ["C", 0.45, 0.1493, 0.0421], ["C", 0.3528, 0.4476, 0.0396], ["C", 0.6465, 0.5412, 0.0364], ["C", 0.542, 0.8461, 0.0351], ["C", 0.8491, 0.9473, 0.0392], ["C", 0.7527, 0.2455, 0.0403], ["C", 0.0487, 0.3525, 0.0394], ["C", 0.9499, 0.6491, 0.0384], ["C", 0.2513, 0.7556, 0.0367], ["Si", 0.9986, 0.002, 0.0018], ["Si", 0.2943, 0.12, 0.0047], ["Si", 0.1993, 0.4062, 0.0034], ["Si", 0.5047, 0.463, 0.997], ["Si", 0.3824, 0.8301, 0.9926], ["Si", 0.7003, 0.8916, 0.0011], ["Si", 0.606, 0.1807, 0.0049], ["Si", 0.8997, 0.2985, 0.0012], ["Si", 0.7992, 0.595, 0.0007], ["Si", 0.0987, 0.7048, 0.0009], ["O", 0.2529, 0.6554, 0.7646], ["O", 0.3513, 0.2834, 0.7025], ["O", 0.1937, 0.9737, 0.6132], ["O", 0.8192, 0.0627, 0.6705], ["O", 0.8066, 0.6765, 0.5273], ["O", 0.641, 0.9806, 0.7296], ["O", 0.3685, 0.8789, 0.8004], ["Zr", 0.5028, 0.1939, 0.8794], ["O", 0.3732, 0.3568, 0.878], ["O", 0.634, 0.2819, 0.6947], ["O", 0.3269, 0.9661, 0.6943], ["Zr", 0.5127, 0.3263, 0.7542], ["O", 0.9873, 0.5259, 0.6055], ["O", 0.6958, 0.238, 0.8805], ["Zr", 0.3304, 0.9022, 0.8764], ["Zr", 0.5848, 0.9553, 0.7994], ["O", 0.5281, 0.9762, 0.8737], ["O", 0.5172, 0.1718, 0.8054], ["O", 0.7073, 0.3854, 0.7865], ["Zr", 0.973, 0.997, 0.6238], ["Zr", 0.3146, 0.5667, 0.896], ["Zr", 0.2788, 0.1569, 0.652], ["O", 0.9572, 0.7839, 0.6143], ["Zr", 0.603, 0.758, 0.5828], ["O", 0.9499, 0.1499, 0.9747], ["Zr", 0.2673, 0.4887, 0.7106], ["O", 0.8453, 0.7483, 0.7185], ["O", 0.2265, 0.33, 0.6124], ["O", 0.1761, 0.7542, 0.8732], ["O", 0.7053, 0.9297, 0.5967], ["O", 0.6965, 0.6155, 0.6183], ["O", 0.5115, 0.8321, 0.6452], ["O", 0.4659, 0.1296, 0.626], ["O", 0.5618, 0.8485, 0.4983], ["O", 0.1806, 0.6772, 0.6717], ["Zr", 0.2012, 0.9522, 0.7534], ["O", 0.5062, 0.5396, 0.7488], ["O", 0.0453, 0.2001, 0.654], ["O", 0.2838, 0.7653, 0.4939], ["O", 0.9713, 0.118, 0.568], ["Al", 0.947, 0.6629, 0.5663], ["O", 0.062, 0.4525, 0.7037], ["O", 0.1917, 0.1309, 0.779], ["O", 0.7508, 0.7447, 0.9741], ["O", 0.4275, 0.6534, 0.8497], ["O", 0.0499, 0.8542, 0.9745], ["O", 0.2841, 0.1005, 0.8734], ["O", 0.8035, 0.4935, 0.6976], ["O", 0.0699, 0.6737, 0.5231], ["O", 0.1748, 0.3792, 0.5295], ["Zr", 0.7392, 0.5921, 0.7613], ["O", 0.609, 0.7489, 0.7869], ["O", 0.3422, 0.9901, 0.9719], ["O", 0.4558, 0.5385, 0.9506], ["O", 0.6253, 0.5459, 0.4955], ["O", 0.8915, 0.1774, 0.7518], ["Zr", 0.0882, 0.6665, 0.8149], ["O", 0.7154, 0.2391, 0.4968], ["O", 0.8509, 0.4465, 0.9742], ["O", 0.6511, 0.0402, 0.9746], ["O", 0.1516, 0.0493, 0.4951], ["Zr", 0.6112, 0.0176, 0.6559], ["O", 0.4081, 0.5079, 0.653], ["Zr", 0.3454, 0.4762, 0.5806], ["O", 0.7814, 0.011, 0.8115], ["O", 0.3882, 0.6953, 0.5806], ["Zr", 0.2045, 0.2812, 0.8317], ["O", 0.5543, 0.3103, 0.9723], ["O", 0.1553, 0.554, 0.9724], ["Zr", 0.8192, 0.2272, 0.822], ["Zr", 0.6322, 0.4235, 0.6359], ["O", 0.3678, 0.7699, 0.9386], ["O", 0.1565, 0.4941, 0.8527], ["O", 0.0452, 0.9542, 0.7], ["Zr", 0.8694, 0.9588, 0.7405], ["O", 0.8106, 0.3215, 0.6212], ["O", 0.5236, 0.396, 0.5761], ["O", 0.3702, 0.4704, 0.4954], ["O", 0.8966, 0.6011, 0.8051], ["Al", 0.4309, 0.6784, 0.7873], ["Zr", 0.0172, 0.3137, 0.5829], ["Zr", 0.883, 0.2863, 0.6913], ["O", 0.3078, 0.3873, 0.7789], ["Zr", 0.3017, 0.8153, 0.638], ["O", 0.4393, 0.1478, 0.4959], ["Zr", 0.9653, 0.6289, 0.6706], ["O", 0.0017, 0.2619, 0.8445], ["O", 0.0358, 0.8616, 0.7873], ["O", 0.9232, 0.371, 0.521], ["O", 0.8515, 0.9513, 0.4953], ["O", 0.2475, 0.262, 0.9752]]}, "structure_after_r2scan": {"lattice_angstrom": [[8.708, 4.354, 0.0], [-4.354, 8.708, 0.0], [0.0, 0.0, 27.866]], "sites_fractional": [["Si", 0.001, 0.0033, 0.4694], ["Si", 0.2975, 0.0996, 0.4663], ["Si", 0.221, 0.4062, 0.4737], ["Si", 0.5022, 0.5023, 0.4604], ["Si", 0.4183, 0.8063, 0.4642], ["Si", 0.7071, 0.9032, 0.4667], ["Si", 0.5831, 0.1955, 0.4657], ["Si", 0.8649, 0.2978, 0.4731], ["Si", 0.775, 0.6036, 0.4743], ["Si", 0.1343, 0.7093, 0.472], ["C", 0.2483, 0.2549, 0.4312], ["C", 0.3553, 0.9532, 0.4279], ["C", 0.4551, 0.6545, 0.4256], ["C", 0.5459, 0.3476, 0.4266], ["C", 0.6468, 0.0484, 0.4287], ["C", 0.7514, 0.7496, 0.4304], ["C", 0.8432, 0.4555, 0.4338], ["C", 0.9453, 0.156, 0.4328], ["C", 0.0548, 0.849, 0.4322], ["C", 0.1556, 0.5504, 0.4332], ["Si", 0.0965, 0.2038, 0.3925], ["Si", 0.2014, 0.9001, 0.3909], ["Si", 0.3002, 0.6005, 0.3901], ["Si", 0.396, 0.2997, 0.3896], ["Si", 0.5012, 0.0006, 0.3891], ["Si", 0.6049, 0.7016, 0.3889], ["Si", 0.7, 0.4011, 0.3905], ["Si", 0.7999, 0.1009, 0.3913], ["Si", 0.9041, 0.7982, 0.3922], ["Si", 0.9995, 0.501, 0.3941], ["C", 0.15, 0.05, 0.3516], ["C", 0.45, 0.15, 0.3516], ["C", 0.35, 0.45, 0.3516], ["C", 0.65, 0.55, 0.3516], ["C", 0.55, 0.85, 0.3516], ["C", 0.85, 0.95, 0.3516], ["C", 0.75, 0.25, 0.3516], ["C", 0.05, 0.35, 0.3516], ["C", 0.95, 0.65, 0.3516], ["C", 0.25, 0.75, 0.3516], ["Si", 0.0, 0.0, 0.3125], ["Si", 0.3, 0.1, 0.3125], ["Si", 0.2, 0.4, 0.3125], ["Si", 0.5, 0.5, 0.3125], ["Si", 0.4, 0.8, 0.3125], ["Si", 0.7, 0.9, 0.3125], ["Si", 0.6, 0.2, 0.3125], ["Si", 0.9, 0.3, 0.3125], ["Si", 0.8, 0.6, 0.3125], ["Si", 0.1, 0.7, 0.3125], ["C", 0.25, 0.25, 0.2734], ["C", 0.35, 0.95, 0.2734], ["C", 0.45, 0.65, 0.2734], ["C", 0.55, 0.35, 0.2734], ["C", 0.65, 0.05, 0.2734], ["C", 0.75, 0.75, 0.2734], ["C", 0.85, 0.45, 0.2734], ["C", 0.95, 0.15, 0.2734], ["C", 0.05, 0.85, 0.2734], ["C", 0.15, 0.55, 0.2734], ["Si", 0.1, 0.2, 0.2344], ["Si", 0.2, 0.9, 0.2344], ["Si", 0.3, 0.6, 0.2344], ["Si", 0.4, 0.3, 0.2344], ["Si", 0.5, 1.0, 0.2344], ["Si", 0.6, 0.7, 0.2344], ["Si", 0.7, 0.4, 0.2344], ["Si", 0.8, 0.1, 0.2344], ["Si", 0.9, 0.8, 0.2344], ["Si", 1.0, 0.5, 0.2344], ["C", 0.15, 0.05, 0.1953], ["C", 0.45, 0.15, 0.1953], ["C", 0.35, 0.45, 0.1953], ["C", 0.65, 0.55, 0.1953], ["C", 0.55, 0.85, 0.1953], ["C", 0.85, 0.95, 0.1953], ["C", 0.75, 0.25, 0.1953], ["C", 0.05, 0.35, 0.1953], ["C", 0.95, 0.65, 0.1953], ["C", 0.25, 0.75, 0.1953], ["Si", 0.0, 0.0, 0.1563], ["Si", 0.3, 0.1, 0.1563], ["Si", 0.2, 0.4, 0.1563], ["Si", 0.5, 0.5, 0.1563], ["Si", 0.4, 0.8, 0.1563], ["Si", 0.7, 0.9, 0.1563], ["Si", 0.6, 0.2, 0.1563], ["Si", 0.9, 0.3, 0.1563], ["Si", 0.8, 0.6, 0.1563], ["Si", 0.1, 0.7, 0.1563], ["C", 0.25, 0.25, 0.1172], ["C", 0.35, 0.95, 0.1172], ["C", 0.45, 0.65, 0.1172], ["C", 0.55, 0.35, 0.1172], ["C", 0.65, 0.05, 0.1172], ["C", 0.75, 0.75, 0.1172], ["C", 0.85, 0.45, 0.1172], ["C", 0.95, 0.15, 0.1172], ["C", 0.05, 0.85, 0.1172], ["C", 0.15, 0.55, 0.1172], ["Si", 0.0986, 0.2019, 0.0788], ["Si", 0.2002, 0.9014, 0.0779], ["Si", 0.3037, 0.6017, 0.0766], ["Si", 0.4008, 0.2997, 0.0796], ["Si", 0.4986, 0.996, 0.0782], ["Si", 0.5958, 0.6954, 0.0756], ["Si", 0.7007, 0.3968, 0.0781], ["Si", 0.8019, 0.0965, 0.0788], ["Si", 0.9004, 0.7982, 0.0779], ["Si", 0.9997, 0.5006, 0.0782], ["C", 0.1478, 0.0537, 0.0399], ["C", 0.4501, 0.1488, 0.0419], ["C", 0.3537, 0.4468, 0.0393], ["C", 0.6475, 0.5407, 0.0365], ["C", 0.5431, 0.846, 0.0353], ["C", 0.8495, 0.9468, 0.0388], ["C", 0.7535, 0.2446, 0.0402], ["C", 0.049, 0.3517, 0.0392], ["C", 0.9505, 0.6484, 0.038], ["C", 0.252, 0.7545, 0.0363], ["Si", 0.9995, 0.0011, 0.0014], ["Si", 0.2952, 0.1183, 0.0041], ["Si", 0.1998, 0.4048, 0.0031], ["Si", 0.5073, 0.4609, 0.9972], ["Si", 0.3851, 0.8284, 0.9928], ["Si", 0.7007, 0.8906, 0.0008], ["Si", 0.6067, 0.1798, 0.005], ["Si", 0.9001, 0.2976, 0.0009], ["Si", 0.7996, 0.594, 0.0004], ["Si", 0.0999, 0.7035, 0.0003], ["O", 0.2717, 0.6344, 0.7638], ["O", 0.3689, 0.2633, 0.7001], ["O", 0.2097, 0.9514, 0.6119], ["O", 0.836, 0.0394, 0.6693], ["O", 0.8111, 0.6666, 0.5279], ["O", 0.6583, 0.9579, 0.7291], ["O", 0.3884, 0.8568, 0.7992], ["Zr", 0.5212, 0.1747, 0.879], ["O", 0.3911, 0.3369, 0.8767], ["O", 0.6502, 0.2579, 0.6926], ["O", 0.3443, 0.9445, 0.6929], ["Zr", 0.529, 0.3035, 0.7528], ["O", 0.002, 0.5061, 0.6042], ["O", 0.7131, 0.2199, 0.8787], ["Zr", 0.3465, 0.8847, 0.8758], ["Zr", 0.6031, 0.9335, 0.7989], ["O", 0.5441, 0.9576, 0.8727], ["O", 0.5352, 0.1505, 0.8043], ["O", 0.7248, 0.3623, 0.7838], ["Zr", 0.9914, 0.9759, 0.623], ["Zr", 0.3289, 0.5488, 0.8941], ["Zr", 0.2957, 0.1348, 0.6506], ["O", 0.9699, 0.763, 0.6146], ["Zr", 0.6171, 0.735, 0.5812], ["O", 0.9506, 0.1491, 0.9745], ["Zr", 0.2852, 0.468, 0.7097], ["O", 0.8623, 0.7256, 0.7169], ["O", 0.2449, 0.3, 0.6082], ["O", 0.1952, 0.7335, 0.8707], ["O", 0.7175, 0.9071, 0.5954], ["O", 0.7103, 0.5898, 0.6159], ["O", 0.5276, 0.8071, 0.6447], ["O", 0.4817, 0.1043, 0.6244], ["O", 0.5624, 0.847, 0.4972], ["O", 0.1979, 0.6557, 0.6707], ["Zr", 0.2201, 0.9287, 0.752], ["O", 0.523, 0.5182, 0.7472], ["O", 0.0603, 0.1803, 0.6523], ["O", 0.283, 0.7642, 0.4935], ["O", 0.9863, 0.0963, 0.5668], ["Al", 0.9539, 0.6442, 0.5665], ["O", 0.0806, 0.4307, 0.7026], ["O", 0.2128, 0.1075, 0.7776], ["O", 0.7507, 0.7436, 0.974], ["O", 0.4473, 0.6308, 0.8488], ["O", 0.0506, 0.8531, 0.9739], ["O", 0.3005, 0.0818, 0.8721], ["O", 0.8202, 0.4708, 0.6957], ["O", 0.0685, 0.6647, 0.5211], ["O", 0.1819, 0.3722, 0.5288], ["Zr", 0.756, 0.5695, 0.7596], ["O", 0.6279, 0.7273, 0.7857], ["O", 0.3435, 0.9876, 0.9718], ["O", 0.4621, 0.5338, 0.9499], ["O", 0.6261, 0.5473, 0.4948], ["O", 0.9094, 0.154, 0.7503], ["Zr", 0.1046, 0.6434, 0.8132], ["O", 0.7181, 0.2394, 0.4952], ["O", 0.8511, 0.4457, 0.9739], ["O", 0.6509, 0.0393, 0.9741], ["O", 0.154, 0.0494, 0.4932], ["Zr", 0.6272, 0.994, 0.6551], ["O", 0.4208, 0.4863, 0.6507], ["Zr", 0.3588, 0.4549, 0.5789], ["O", 0.7997, 0.9893, 0.8106], ["O", 0.4025, 0.6751, 0.5787], ["Zr", 0.2232, 0.2588, 0.8302], ["O", 0.5582, 0.3088, 0.9722], ["O", 0.1563, 0.5521, 0.9722], ["Zr", 0.8367, 0.206, 0.8201], ["Zr", 0.6472, 0.3982, 0.6336], ["O", 0.3786, 0.7659, 0.9389], ["O", 0.1733, 0.4724, 0.8505], ["O", 0.0637, 0.9352, 0.6988], ["Zr", 0.8878, 0.9358, 0.7397], ["O", 0.8259, 0.2989, 0.6194], ["O", 0.5366, 0.3746, 0.5739], ["O", 0.3727, 0.4678, 0.4944], ["O", 0.9148, 0.576, 0.8026], ["Al", 0.4499, 0.6575, 0.7866], ["Zr", 0.0307, 0.2932, 0.5813], ["Zr", 0.8977, 0.2635, 0.69], ["O", 0.327, 0.3644, 0.7776], ["Zr", 0.3184, 0.7929, 0.6368], ["O", 0.441, 0.1481, 0.4945], ["Zr", 0.9834, 0.6062, 0.6701], ["O", 0.0198, 0.2401, 0.8421], ["O", 0.0526, 0.838, 0.7849], ["O", 0.9354, 0.3547, 0.52], ["O", 0.8513, 0.9499, 0.4936], ["O", 0.2479, 0.2606, 0.9748]]}, "definitions": "The barrier for holes is the channel's valence edge less the insulator's, and that for electrons is the insulator's conduction edge less the channel's. By our own rule, the glass's valence edge passes over one filled level for every 20 anions, which in oxides usually puts it 0.2 to 0.7 eV under the highest, and with nitrogen can put it further. Its conduction edge passes over up to as many empty levels that are spread over fewer than ten atoms.", "run_times": ["r²SCAN and HSE06 on the channel's crystal in our DFT code (8 atoms): 9 s on 16 vCPUs (AMD EPYC).", "melt, quench and vibrations of the glass with PET-MAD, 6 runs (103 atoms): 2,084 to 2,220 s each on 4 vCPUs (AMD EPYC).", "r²SCAN relaxation of the glass in our DFT code, 6 runs (103 atoms): 127 to 911 s each on 16 vCPUs (AMD EPYC, Intel Xeon).", "levels of the glass in our DFT code, once with HSE06 and twice with dielectric-dependent PBE0, 6 runs (103 atoms): 203 to 425 s each on 16 vCPUs (AMD EPYC, Intel Xeon).", "melt and quench of the insulator on the channel with PET-MAD, 10 runs (221 atoms): 503 to 1,249 s each on 16 vCPUs (AMD EPYC, Intel Xeon).", "r²SCAN relaxation of the stack in our DFT code, 10 runs (221 atoms): 75 to 328 s each on 16 vCPUs (AMD EPYC, Intel Xeon)."]}